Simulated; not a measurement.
{"formula": "Ba2CaF6", "space_group": "Immm", "property": "effective masses", "method": {"name": "r²SCAN without spin–orbit coupling or phonons, as the bare bands' conductivity masses, averaged over each edge's carriers at 300 K", "program": "The DFT code and BoltzTraP2 26.3.1", "known_error": "We have no test on bands as narrow as its holes', whose masses depend strongly on the functional, and whose real carriers often hop as small polarons, while in our tests the electrons' masses of 12 semiconductors were 8% off HSE06's."}, "notes": ["A carrier's mass is the harmonic mean over directions.", "The distance to the next band is the least at one k-point, among the states within 0.1 eV of the edge.", "Coordinates of k are in the reciprocal axes of the conventional cell.", "The remaining notes are on the crystal's structure and ground state.", "The gap of a halide in r²SCAN is typically 25 to 35% too narrow, by our tests."], "values": {"electron_mass_mₑ": 0.54, "electron_masses_by_direction_mₑ": {"along a": 0.52, "along c": 0.54, "along b": 0.58}, "electron_density_of_states_mass_mₑ": 0.54, "effective_density_of_conduction_states_at_300_K_per_cm3": 9.9e+18, "conduction_bottom_at": "Γ", "distance_to_the_next_conduction_band_eV": 0.61, "hole_mass_mₑ": 16, "hole_masses_by_direction_mₑ": {"along b": 10, "along a": 20, "along c": 21}, "hole_density_of_states_mass_mₑ": 15, "effective_density_of_valence_states_at_300_K_per_cm3": 1.5e+21, "valence_top_at": "near k = (0.4, 0, 1)", "distance_to_the_next_valence_band_eV": 0.0}, "structure": {"cell": {"a": 4.219, "b": 5.993, "c": 12.493}, "sites": [["Ba", "4i", 0, 0, 0.3368], ["Ca", "2a", 0, 0, 0], ["F", "4h", 0, 0.278, 0.5], ["F", "8l", 0, 0.2347, 0.1536]], "relaxed_in": "r²SCAN", "starting_structure": "a calculated one from the Alexandria database"}, "ground_state": {"method": "r²SCAN", "program": "dft", "energy_above_hull_meV_per_atom": 43, "magnetic_order": "none"}, "run_times": {"this_property": ["r²SCAN single point with band energies, 3 runs (9 atoms, 64 k-points): from 6 s (bands at 1 k-point) to 12 s (bands at 74 k-points) on 4 vCPUs (AMD EPYC), summing to 30 s.", "r²SCAN single point with band energies, 3 runs (9 atoms, 64 k-points): from 8 s to 13 s (both of those: bands at 320 k-points) on 16 vCPUs (AMD EPYC), summing to 34 s.", "BoltzTraP2, band interpolation and Boltzmann transport (9 atoms, 8 bands, 351 irreducible k-points): 8 s on 4 vCPUs (Intel Xeon).", "Together these used 12 vCPU-minutes."]}}